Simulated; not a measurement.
{"formula": "ScTiRu2", "space_group": "Fm-3m", "property": "orbital make-up of the electronic states", "method": {"name": "r²SCAN, with Löwdin's projections of the states", "program": "our DFT code", "known_error": "In our tests on 61 crystals, our DFT code and VASP agreed within 0.05 eV on a centre and 1 point on a share nine times in ten, but another choice of orbitals often changes a share by 10 to 60% of itself, and typically moves a centre by 0.1 eV, or by 0.3 for an early metal's d and 0.7 for a metal's p."}, "notes": ["Our DFT code projects the states on free atoms' orbitals, made orthogonal by Löwdin's method, and our own script averages over energy, so counts and shares are approximate.", "A shell's centre is the mean energy of the middle 80% of its filled states, over all its element's atoms, and its marks are the means around their 10% and 90% points. Its count includes its share of the bonds, so a formally empty shell has one too.", "Energies are from the Fermi level, and states are counted down to −12 eV, or −17 for Sc 3d and Ti 3d. A shell may have gaps between its marks, so its centre is a mean and needn't be a level. Weight in a distant band can pull a mark far out, and the centre too.", "Densities of states are of both spins, and are converged to about 5%, except beside narrow peaks and in dips. Those at the Fermi level are averaged over about 0.1 eV, so beside a steep edge they take in its tail.", "The rest of the states lies in shells that aren't named, such as most elements' outer s, or in no orbital, as between the atoms. Most metals' empty p shells aren't projected on, so their neighbours' counts and shares take in part of that weight.", "The d shell of Sc is wide enough to take in part of the neighbours' states, so its weight in the filled states and at the Fermi level can be too high."], "values": {"filled_shells": {"Sc 3d": {"electrons_per_atom": 1.9, "centre_eV": -2.09, "lower_mark_eV": -3.7, "upper_mark_eV": -0.4}, "Ti 3d": {"electrons_per_atom": 2.7, "centre_eV": -2.0, "lower_mark_eV": -3.5, "upper_mark_eV": -0.5}, "Ru 4d": {"electrons_per_atom": 7.5, "centre_eV": -2.09, "lower_mark_eV": -3.5, "upper_mark_eV": -0.7}}, "states_at_the_fermi_level_per_eV_per_atom": 0.5, "mean_states_per_eV_per_atom_in_ranges_from_the_fermi_level": {"−1.5 to 0 eV": 1.23, "−0.3 to 0 eV": 0.68, "0 to 0.3 eV": 0.36, "0 to 1.5 eV": 0.28}, "shares_at_the_fermi_level_percent": {"Ti 3d": 28, "Ru 4d": 27, "Sc 3d": 17, "the rest": 28}, "states_at_the_fermi_level_per_eV_per_atom_of_its_element": {"Sc 3d": 0.33, "Ti 3d": 0.56, "Ru 4d": 0.27}}, "structure": {"cell": {"a": 6.248}, "sites": [["Sc", "4a", 0, 0, 0], ["Ti", "4b", 0.5, 0.5, 0.5], ["Ru", "8c", 0.25, 0.25, 0.25]], "relaxed_in": "r²SCAN", "starting_structure": "a calculated one from the Materials Project"}, "ground_state": {"method": "r²SCAN", "program": "our DFT code", "energy_above_hull_meV_per_atom": 23, "magnetic_order": "none"}, "notes_on_the_results": {"notes": ["Within 1.5 eV of the Fermi level the density of states, per eV and atom and averaged over about 0.1 eV, is highest (1.97) at −1.20 eV. Within 1.5 eV of the Fermi level it is lowest (0.084) at +0.95 eV.", "The remaining notes are on the crystal's structure and ground state.", "The crystal lies 23 meV per atom above another structure of this formula, one from OQMD in space group P4/mmm."]}, "run_times": {"this_property": ["Our DFT code, r²SCAN single point with density of states (4 atoms, 10×10×10 k-mesh, 18×18×18 k-mesh for the density of states): 12 s on 4 vCPUs (AMD EPYC)."]}}